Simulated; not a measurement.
{"material": "amorphous Ni₅₂Si₂₉Nb₁₉", "family": "amorphous metals", "design": {"base": "Ni", "second": "Nb", "second_percent": 19, "third": "Si", "third_percent": 29, "fourth": null, "fourth_percent": 0}, "nominal_atomic_percent": {"Nb": 19.0, "Ni": 52.0, "Si": 29.0}, "method": "One cell of this glass, which learned potentials quenched from the melt and DFT then relaxed. One cell's values scatter about the glass's. So fast a quench leaves more disorder than a real glass has, and the composition may really crystallise or unmix. VASP then calculated the cells in r²SCAN at one k-point, without spin. A cell counts as relaxed if no force is over 0.15 eV/Å. For the moduli, our DFT code relaxed the atoms of this cell further, to a tolerance of 0.01 eV/Å, in r²SCAN at one k-point, at VASP's volume and with spin treated as in VASP. No atom moved by more than 0.02 Å. Our DFT code then relaxed the atoms again under each of six strains, at ±1%. A cell gives no moduli if an atom then moves by over 0.15 Å. One k-point is coarse for a metal, so a finer mesh could move the moduli either way. The moduli are Voigt's averages, an upper bound. Neighbours are counted within the mean of their solid-angle shells, and their means are over the atoms. The mean bond length averages each kind of bond's median. The formation energy is from the elements' crystals and molecules, whose runs had their own cutoff and k-meshes, with no correction.", "check_against_measurements": {"summary": "Against measurements on amorphous metals, this method's mean error, and its root-mean-square error in a change, were: density 3% high and 9% (31 cases); Young's modulus 9% low and 17% (58 cases, and 2 with no value). Over amorphous materials of all sorts, they were 1% high and 2% for 50 bond lengths, and 1% high and 13% for 53 coordination numbers. No formation energy or thermal conductivity was compared. Magnetisations were compared almost only for alloys rich in Fe, Co and Ni. The spins start parallel, so a dilute alloy can keep a moment here and really be no ferromagnet, as Co₄₅Y₅₅ did, with 0.12 T. Moduli for which DFT relaxed the atoms under strain, as here, weren't compared with measurements. In those that were, a learned potential proposed how the atoms shift, which relaxes them less fully, and so gives stiffer values. So this record's method is probably further below measured moduli, on average, than that comparison shows.", "properties": {"density": {"bar": "missed, with an error in a change of 9%, against a bar of 5.5% and 80% for predicting no change", "least_change_taken_as_resolved": "10%"}, "Young's modulus": {"bar": "unchecked", "least_change_taken_as_resolved": "22%"}}}, "atoms_in_the_cell": {"Nb": 20, "Ni": 54, "Si": 30}, "density_g_per_cm3": 7.57, "youngs_modulus_gpa": 168.6, "mean_coordination": 12.096, "mean_bond_length_angstrom": 2.591, "formation_energy_ev_per_atom": -0.419, "bulk_modulus_gpa": 205.36, "shear_modulus_gpa": 61.841, "failures": [], "structure_from_the_learned_potential": {"cubic_cell_side_angstrom": 10.872, "positions_angstrom": {"Nb": [[9.818, 5.728, 5.091], [3.57, 10.73, 1.619], [10.753, 8.711, 8.301], [7.139, 9.943, 4.508], [0.881, 3.8, 6.635], [1.764, 0.13, 10.331], [8.562, 4.325, 7.192], [5.341, 0.53, 6.073], [3.238, 7.825, 2.921], [0.868, 1.499, 4.878], [0.987, 0.728, 7.702], [7.97, 2.256, 1.206], [4.467, 5.827, 4.783], [7.028, 7.077, 5.837], [0.293, 3.484, 9.357], [9.66, 8.041, 1.493], [2.58, 9.007, 8.057], [10.118, 10.08, 3.506], [5.908, 1.2, 3.215], [3.327, 5.66, 0.421]], "Ni": [[9.21, 8.776, 6.011], [9.325, 10.737, 8.174], [10.681, 6.115, 10.694], [4.886, 8.03, 0.883], [1.902, 9.958, 3.946], [10.276, 2.119, 2.723], [2.21, 2.651, 2.435], [2.611, 2.598, 8.533], [5.118, 3.099, 5.169], [2.654, 5.18, 2.842], [7.905, 5.193, 1.022], [7.995, 10.666, 1.988], [0.01, 5.773, 8.115], [1.187, 9.272, 1.849], [3.429, 1.331, 4.156], [6.205, 2.24, 10.068], [2.548, 6.323, 7.026], [2.898, 10.484, 6.003], [7.478, 1.62, 7.821], [0.512, 7.437, 6.249], [5.848, 4.819, 6.824], [0.544, 4.053, 3.816], [5.1, 5.806, 2.203], [3.913, 7.211, 9.354], [7.888, 0.481, 10.174], [0.495, 8.591, 10.597], [2.475, 3.252, 0.019], [7.697, 5.996, 3.354], [2.326, 4.909, 8.991], [4.525, 9.873, 10.098], [4.78, 8.551, 5.558], [7.317, 2.13, 5.484], [9.806, 3.899, 0.693], [8.238, 7.189, 10.38], [3.661, 0.402, 8.172], [10.218, 5.812, 2.42], [7.966, 8.623, 8.378], [7.053, 9.213, 0.291], [0.503, 2.08, 0.638], [2.726, 3.687, 4.879], [4.728, 2.386, 1.246], [0.489, 7.74, 3.727], [10.208, 10.746, 0.935], [5.101, 2.532, 7.725], [4.455, 3.949, 9.724], [8.563, 2.895, 9.597], [5.804, 6.018, 10.541], [9.586, 3.013, 5.064], [5.37, 9.2, 7.816], [9.381, 0.426, 5.771], [1.364, 6.869, 1.502], [6.506, 3.732, 2.886], [5.931, 7.713, 3.542], [7.024, 6.296, 8.376]], "Si": [[2.751, 8.506, 0.232], [0.997, 4.43, 1.382], [5.88, 0.365, 8.745], [4.215, 3.549, 3.12], [5.906, 9.539, 2.26], [6.935, 7.172, 1.479], [4.292, 10.095, 4.045], [3.642, 4.278, 7.088], [0.52, 9.775, 5.88], [5.992, 0.438, 0.616], [8.956, 4.031, 2.985], [9.091, 6.885, 7.437], [1.173, 0.63, 2.293], [10.09, 1.15, 9.887], [7.19, 4.438, 4.981], [8.498, 1.306, 3.77], [5.965, 4.1, 0.657], [6.558, 4.108, 8.867], [9.136, 9.471, 10.222], [7.478, 10.252, 6.977], [8.922, 5.161, 9.689], [6.063, 8.027, 9.576], [2.559, 8.106, 5.445], [3.95, 1.575, 10.13], [1.647, 5.877, 4.788], [1.549, 6.927, 9.382], [8.723, 7.896, 3.929], [4.798, 6.91, 7.267], [9.729, 2.102, 7.33], [3.074, 1.94, 6.384]]}}, "structure_relaxed_by_dft": {"cubic_cell_side_angstrom": 10.879, "positions_angstrom": {"Nb": [[9.817, 5.705, 5.141], [3.595, 10.699, 1.635], [10.753, 8.768, 8.307], [7.142, 9.893, 4.513], [0.853, 3.779, 6.604], [1.763, 0.129, 10.337], [8.563, 4.339, 7.2], [5.394, 0.53, 6.09], [3.263, 7.848, 2.905], [0.856, 1.485, 4.868], [1.005, 0.736, 7.688], [7.975, 2.258, 1.226], [4.438, 5.861, 4.807], [7.005, 7.101, 5.857], [0.277, 3.489, 9.339], [9.664, 8.063, 1.517], [2.609, 8.995, 7.982], [10.137, 10.085, 3.52], [5.916, 1.19, 3.224], [3.277, 5.696, 0.432]], "Ni": [[9.238, 8.798, 6.017], [9.305, 10.768, 8.198], [10.812, 6.056, 10.654], [4.886, 8.04, 0.909], [1.881, 9.939, 3.946], [10.234, 2.081, 2.711], [2.257, 2.631, 2.376], [2.618, 2.603, 8.523], [5.1, 3.099, 5.216], [2.637, 5.179, 2.847], [7.853, 5.133, 1.031], [8.001, 10.665, 1.997], [0.006, 5.76, 8.075], [1.203, 9.293, 1.802], [3.439, 1.361, 4.13], [6.202, 2.245, 10.089], [2.538, 6.235, 6.952], [2.916, 10.522, 5.966], [7.47, 1.638, 7.817], [0.553, 7.449, 6.257], [5.814, 4.857, 6.908], [0.548, 4.028, 3.769], [5.09, 5.791, 2.221], [3.906, 7.214, 9.368], [7.917, 0.496, 10.216], [0.476, 8.534, 10.609], [2.477, 3.258, 10.871], [7.696, 6.032, 3.358], [2.317, 4.911, 8.992], [4.558, 9.874, 10.095], [4.812, 8.604, 5.56], [7.335, 2.231, 5.473], [9.8, 3.919, 0.678], [8.296, 7.206, 10.427], [3.667, 0.393, 8.167], [10.223, 5.819, 2.403], [7.966, 8.654, 8.427], [7.055, 9.243, 0.28], [0.485, 2.093, 0.644], [2.723, 3.715, 4.901], [4.697, 2.341, 1.249], [0.453, 7.731, 3.755], [10.188, 10.774, 0.947], [5.11, 2.528, 7.741], [4.454, 3.982, 9.71], [8.57, 2.88, 9.602], [5.798, 6.022, 10.583], [9.595, 2.987, 5.029], [5.396, 9.232, 7.811], [9.39, 0.423, 5.798], [1.339, 6.899, 1.546], [6.544, 3.729, 2.95], [5.9, 7.709, 3.523], [7.08, 6.293, 8.445]], "Si": [[2.758, 8.515, 0.192], [0.993, 4.418, 1.358], [5.899, 0.369, 8.777], [4.233, 3.566, 3.137], [5.907, 9.543, 2.27], [6.949, 7.166, 1.469], [4.293, 10.127, 4.052], [3.643, 4.245, 7.115], [0.55, 9.771, 5.887], [5.986, 0.444, 0.622], [8.987, 4.064, 3.014], [9.093, 6.923, 7.446], [1.176, 0.634, 2.275], [10.143, 1.133, 9.866], [7.125, 4.521, 5.033], [8.481, 1.259, 3.808], [5.893, 4.086, 0.707], [6.592, 4.106, 8.906], [9.156, 9.491, 10.24], [7.51, 10.244, 6.974], [8.947, 5.172, 9.714], [6.061, 8.01, 9.581], [2.597, 8.086, 5.42], [3.952, 1.571, 10.111], [1.609, 5.857, 4.775], [1.553, 6.954, 9.271], [8.786, 7.876, 3.969], [4.78, 6.966, 7.28], [9.736, 2.109, 7.327], [3.076, 1.936, 6.373]]}}, "run_times": ["tight r²SCAN relaxation in our DFT code, 6 runs (96 to 104 atoms): 24 to 37 s each on 16 vCPUs (AMD EPYC).", "r²SCAN relaxations in our DFT code at a strain of each sign, 16 runs (96 to 104 atoms): 45 to 167 s each on 16 vCPUs (AMD EPYC, Intel Xeon)."]}